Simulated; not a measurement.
{"formula": "CsAg(NO3)2", "space_group": "C2/m", "property": "electronic permittivity and Born charges", "method": {"name": "HSE06 perturbation theory, with the ions held, on the structure from r²SCAN", "program": "dft", "known_error": "In our tests of HSE06 on 19 crystals without moments, the electronic permittivity was typically 2% from the measured one, and at worst 35% too low."}, "notes": ["The indices and the reflectance, at normal incidence, hold well below the gap and above the vibrations, and the polarisability is by Clausius and Mossotti's relation. A single permittivity is a mean over directions, and the single index and the reflectance follow from the mean electronic permittivity. The principal indices are listed lowest first, and the birefringence is their spread.", "Tensors have x along a and y in the plane of a and b, and a Born tensor is that of the atom at its site's listed position, with a row for each direction of the field. An element's sites are numbered in the structure's order.", "The structure's stability wasn't tested in HSE06.", "The remaining notes are on the crystal's structure and ground state.", "r²SCAN puts Cu's and Ag's filled d levels too high, so such a compound's gap is typically 0.8 to 1.5 eV too narrow, and can close."], "values": {"electronic_permittivity": 2.49, "refractive_index": 1.58, "principal_refractive_indices": [1.526, 1.566, 1.642], "birefringence": 0.117, "reflectance_below_the_gap": 0.05, "electronic_polarisability_Å3_per_formula_unit": 12.5, "electronic_permittivity_tensor": [[2.7, 0, 0.01], [0, 2.33, 0], [0.01, 0, 2.45]], "born_charges_e": [{"site": "Cs", "mean": 1.39, "tensor": [[1.38, 0, 0.05], [0, 1.53, 0], [0.08, 0, 1.25]]}, {"site": "Ag", "mean": 1.27, "tensor": [[1.49, 0, 0.04], [0, 0.86, 0], [-0.12, 0, 1.44]]}, {"site": "N1", "mean": 1.98, "tensor": [[2.65, 0, -0.21], [0, 0.24, 0], [0.27, 0, 3.04]]}, {"site": "N2", "mean": 1.97, "tensor": [[2.99, 0, 0.29], [0, 2.55, 0], [0.27, 0, 0.37]]}, {"site": "O1", "mean": -1.11, "tensor": [[-1.4, 0, 0.65], [0, -0.57, 0], [0.5, 0, -1.37]]}, {"site": "O2", "mean": -1.11, "tensor": [[-0.79, 0, -0.08], [0, -0.4, 0], [-0.27, 0, -2.14]]}, {"site": "O3", "mean": -1.07, "tensor": [[-1.72, 0, -0.4], [0, -0.38, 0], [-0.45, 0, -1.12]]}, {"site": "O4", "mean": -1.09, "tensor": [[-2.09, 0, -0.18], [0, -0.74, 0], [-0.15, 0, -0.44]]}, {"site": "O5", "mean": -1.11, "tensor": [[-1.25, 0.5, -0.08], [0.47, -1.55, 0.05], [-0.06, 0.05, -0.52]]}]}, "structure": {"cell": {"a": 20.633, "b": 5.572, "c": 5.496, "beta": 96.13}, "sites": [["Cs", "4i", 0.0905, 0, 0.286], ["Ag", "4i", 0.3213, 0, 0.1796], ["N", "4i", 0.2597, 0, 0.6617], ["N", "4i", 0.4611, 0, 0.2344], ["O", "4i", 0.2186, 0, 0.8127], ["O", "4i", 0.2408, 0, 0.436], ["O", "4i", 0.3196, 0, 0.7322], ["O", "4i", 0.4786, 0, 0.7414], ["O", "8j", 0.0702, 0.3051, 0.7781]], "relaxed_in": "r²SCAN", "starting_structure": "a calculated one from the Materials Project"}, "ground_state": {"method": "r²SCAN", "program": "dft", "energy_above_hull_meV_per_atom": 0, "magnetic_order": "none"}, "run_times": {"this_property": ["HSE06 single point (20 atoms, 9 k-points): 11 s on 16 vCPUs (AMD EPYC).", "HSE06 DFPT permittivity and Born charges with their ground state (20 atoms, 9 k-points, further k-points of its own for the field's response): 53 s on 16 vCPUs (AMD EPYC).", "Together these used 17 vCPU-minutes."]}}